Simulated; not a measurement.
{"formula": "Ti3Fe4P4", "space_group": "Immm", "property": "Bader charges", "method": {"name": "r²SCAN, with Bader's analysis of the density", "program": "our DFT code", "known_error": "In our tests on over 100 crystals, our DFT code's and VASP's mean charges of an element differed by 0.01 e in the median, and by about 0.3 e at most, in perchlorates, where our DFT code's match a calculation with all the electrons."}, "notes": ["Sites are numbered by element in the order of the structure's list, and are given only where an element's atoms differ by 0.05 e or more.", "A Bader charge is not an oxidation state: in a salt it's usually smaller, and in an alloy it also counts how the atoms share the space.", "Our own script averages the atoms' charges, and gives any maximum of the density on a bond between two like atoms of a non-metal or metalloid to those atoms.", "Electrons between the atoms, as in an electride, count as an atom's unless the density has a maximum there.", "The remaining notes are on the crystal's structure and ground state.", "r²SCAN puts the magnetic metals Cr, Fe and Co too low in energy beside many of their compounds, so one that has been made can seem unstable, most of all where that element is among its competing phases.", "r²SCAN can give a metal moments that are too large, or that the real one lacks, and can choose the wrong order."], "caution": "The crystal's structure or ground state is in some doubt; see the notes after the results.", "structure": {"cell": {"a": 3.571, "b": 6.338, "c": 11.825}, "sites": [["Ti", "2a", 0, 0, 0], ["Ti", "4j", 0.5, 0, 0.3823], ["Fe", "8l", 0, 0.3028, 0.3245], ["P", "4h", 0, 0.206, 0.5], ["P", "4i", 0, 0, 0.2211]], "relaxed_in": "r²SCAN", "starting_structure": "a calculated one from the Alexandria database"}, "values": {"mean_charges_e": {"Ti": 1.46, "Fe": 0.07, "P": -1.16}, "charges_of_unlike_sites_e": {"Ti1": 1.5, "Ti2": 1.43, "P1": -1.28, "P2": -1.04}, "mean_basin_volumes_Å3": {"Ti": 9.4, "Fe": 10.6, "P": 15.8}}, "ground_state": {"method": "r²SCAN", "program": "our DFT code", "energy_above_hull_meV_per_atom": 80, "magnetic_order": "antiferromagnetic"}, "notes_on_the_results": {"notes": ["The remaining notes are on the crystal's structure and ground state.", "In its magnetic order, a distortion strains the crystal by up to 0.3% and shifts atoms by up to 0.01 Å, which is averaged out in the structure that is given."]}, "run_times": {"this_property": ["Our DFT code, r²SCAN single point with Bader charges (22 atoms, 360 k-points, spin-polarised): 1.7 min on 16 vCPUs (AMD EPYC)."]}}